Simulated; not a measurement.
{"formula": "Ba4P3", "space_group": "Pbam", "property": "dielectric response", "method": {"name": "r²SCAN perturbation theory for the field, and r²SCAN+rVV10 finite displacements for the vibrations, at 0 K", "program": "dft", "known_error": "In our tests against measurements, in r²SCAN, electronic permittivities of main-group and closed-shell compounds were typically 4% too high (65 crystals), and static ones from 20 to 40 were 16% off (20, mostly measured at room temperature)."}, "notes": ["In our tests on crystals that have gaps under 1.5 eV and no Pb or Bi, the electronic permittivity was up to 40% off.", "The indices and the reflectance, at normal incidence, hold well below the gap and above the vibrations, and the polarisability is by Clausius and Mossotti's relation. A single permittivity is a mean over directions, and the single index and the reflectance follow from the mean electronic permittivity. The principal indices are listed lowest first, and the birefringence is their spread.", "Tensors have x along a and y in the plane of a and b, and a Born tensor is that of the atom at its site's listed position, with a row for each direction of the field. An element's sites are numbered in the structure's order.", "The listed frequencies are harmonic, at Γ and transverse, with each degenerate set given once. Stability away from Γ wasn't calculated."], "caution": "Some of these results are doubtful; see the notes after them.", "values": {"static_permittivity": 23.2, "electronic_permittivity": 8.0, "ionic_permittivity": 15.2, "refractive_index": 2.83, "principal_refractive_indices": [2.784, 2.814, 2.887], "birefringence": 0.103, "reflectance_below_the_gap": 0.228, "electronic_polarisability_Å3_per_formula_unit": 39.1, "static_permittivity_tensor": [[22.2, 0, 0], [0, 27.6, 0], [0, 0, 19.7]], "electronic_permittivity_tensor": [[7.92, 0, 0], [0, 7.75, 0], [0, 0, 8.33]], "born_charges_e": [{"site": "Ba1", "mean": 2.35, "tensor": [[2.2, 0.2, 0], [0.19, 2.54, 0], [0, 0, 2.3]]}, {"site": "Ba2", "mean": 2.22, "tensor": [[2.41, 0.07, 0], [0.13, 2.25, 0], [0, 0, 2.02]]}, {"site": "Ba3", "mean": 2.3, "tensor": [[2.5, 0.13, 0], [0.07, 2.51, 0], [0, 0, 1.9]]}, {"site": "Ba4", "mean": 2.41, "tensor": [[2.32, -0.05, 0], [-0.07, 2.3, 0], [0, 0, 2.61]]}, {"site": "Ba5", "mean": 2.55, "tensor": [[2.61, -0.13, -0.19], [-0.06, 2.22, -0.29], [-0.13, 0.15, 2.83]]}, {"site": "Ba6", "mean": 2.51, "tensor": [[2.62, -0.31, -0.03], [-0.32, 2.15, 0.19], [0.26, 0.06, 2.78]]}, {"site": "P1", "mean": -2.62, "tensor": [[-2.79, 0.17, 0], [-0.03, -2.46, 0], [0, 0, -2.6]]}, {"site": "P2", "mean": -3.54, "tensor": [[-3.66, 0.2, 0], [0.19, -3.59, 0], [0, 0, -3.38]]}, {"site": "P3", "mean": -2.47, "tensor": [[-2.46, 0.1, 0], [0.26, -2.12, 0], [0, 0, -2.82]]}, {"site": "P4", "mean": -3.65, "tensor": [[-3.55, -0.26, 0], [-0.27, -3.37, 0], [0, 0, -4.04]]}, {"site": "P5", "mean": -3.57, "tensor": [[-3.72, -0.12, -0.07], [-0.14, -3.39, -0.09], [0.04, 0.08, -3.6]]}], "infrared_active_frequencies_cm-1": [22, 31, 33, 39, 40, 40, 40, 46, 46, 47, 50, 54, 59, 62, 64, 66, 66, 68, 73, 75, 79, 80, 83, 86, 87, 91, 94, 94, 94, 96, 99, 101, 104, 109, 109, 128, 129, 137, 145, 146, 146, 152, 152, 156, 158, 158, 166, 169, 171, 172, 176, 177, 186, 198, 199, 210, 213, 219, 224, 225, 227, 232, 257, 259], "permittivity_that_each_adds": [0.08, 0.41, 0.98, 0.0, 0.0, 0.48, 0.6, 0.02, 0.29, 0.11, 0.04, 0.2, 0.0, 0.01, 0.05, 0.25, 0.57, 0.03, 0.22, 0.07, 0.6, 0.2, 0.0, 0.05, 0.19, 0.19, 0.0, 0.18, 0.01, 0.02, 0.07, 0.06, 0.07, 0.0, 0.03, 0.64, 0.24, 0.15, 2.04, 1.79, 0.92, 0.0, 0.33, 0.02, 0.1, 0.43, 0.06, 0.31, 0.0, 0.05, 0.2, 0.07, 0.53, 0.02, 0.29, 0.04, 0.03, 0.27, 0.0, 0.13, 0.02, 0.35, 0.0, 0.0], "other_optical_frequencies_cm-1": [23, 27, 39, 40, 41, 43, 43, 44, 45, 47, 48, 49, 50, 53, 54, 56, 58, 59, 62, 62, 62, 63, 64, 68, 68, 69, 71, 72, 73, 74, 76, 77, 77, 81, 82, 82, 83, 84, 85, 86, 86, 88, 92, 92, 94, 97, 98, 99, 100, 102, 104, 105, 108, 115, 119, 120, 124, 126, 133, 134, 135, 136, 141, 143, 145, 147, 152, 152, 170, 172, 174, 175, 179, 179, 180, 182, 186, 189, 190, 193, 194, 194, 198, 199, 203, 204, 211, 219, 222, 223, 231, 232, 233, 235, 243, 257, 262, 374, 374, 400, 400], "highest_polar_longitudinal_frequency_cm-1": 268}, "structure": {"cell": {"a": 12.553, "b": 13.217, "c": 11.294}, "sites": [["Ba", "4e", 0, 0, 0.1827], ["Ba", "4g", 0.1068, 0.2934, 0], ["Ba", "4g", 0.2255, 0.5829, 0], ["Ba", "4h", 0.1227, 0.1296, 0.5], ["Ba", "8i", 0.096, 0.7367, 0.2815], ["Ba", "8i", 0.172, 0.4336, 0.3182], ["P", "4f", 0, 0.5, 0.1014], ["P", "4g", 0.1371, 0.8609, 0], ["P", "4h", 0.0333, 0.5792, 0.5], ["P", "4h", 0.1373, 0.887, 0.5], ["P", "8i", 0.1648, 0.1785, 0.236]], "relaxed_in": "r²SCAN+rVV10", "starting_structure": "a calculated one from the Materials Project"}, "ground_state": {"method": "r²SCAN+rVV10", "program": "dft", "energy_above_hull_meV_per_atom": 0, "magnetic_order": "none"}, "notes_on_the_results": {"notes": ["The least direct gap is only 1.05 eV in r²SCAN+rVV10, whose gaps are usually too narrow, so the electronic permittivity and the figures that grow with it may be too large. In our tests r²SCAN's ε∞ was 7% above measurement in GaAs, but 29% in Cu₂O, whose band edge has d states.", "Of the 15.2 that the ions add to the mean permittivity, 2.04 comes from the vibration at 145 cm⁻¹ (kinetic energy 86% P and 14% Ba) and 1.79 from that at 146 cm⁻¹ (79% P and 21% Ba). The lowest vibration that adds 0.1 or more is at 31 cm⁻¹ (92% Ba), and adds 0.41. The polar vibrations' mean frequency, weighted by what each adds and taken over inverse squares, is 69 cm⁻¹. That leaves out those under 31 cm⁻¹, which together add only 0.08.", "The lowest optical vibration's kinetic energy is 90% Ba and 10% P, and the highest one's 100% P.", "The structure's symmetry forbids piezoelectricity.", "The remaining notes are on the crystal's structure and ground state.", "Learned potentials relaxed some other structures of this formula and put them higher, and DFT didn't calculate them, so one may still be lower.", "At its size, the gap in r²SCAN+rVV10 is typically 20 to 40% too narrow, by our tests, and can be under half the real one."]}, "run_times": {"this_property": ["r²SCAN+rVV10 finite-difference Γ-point phonons with their ground state (56 atoms, 3×3×3 k-mesh): 45 min on 16 vCPUs (Intel Xeon).", "r²SCAN DFPT permittivity and Born charges with their ground state (56 atoms, 3×3×3 k-mesh, further k-points of its own for the field's response): 4.5 min on 16 vCPUs (Intel Xeon).", "Together these used 13 vCPU-hours."]}}